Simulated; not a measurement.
{"formula": "BaCaSn2", "space_group": "Cmcm", "property": "orbital make-up of the electronic states", "method": {"name": "r²SCAN, with Löwdin's projections of the states", "program": "our DFT code", "known_error": "In our tests on 61 crystals, our DFT code and VASP agreed within 0.05 eV on a centre and 1 point on a share nine times in ten, but another choice of orbitals often changes a share by 10 to 60% of itself, and typically moves a centre by 0.1 eV, or by 0.3 for an early metal's d and 0.7 for a metal's p."}, "notes": ["Our DFT code projects the states on free atoms' orbitals, made orthogonal by Löwdin's method, and our own script averages over energy, so counts and shares are approximate.", "A shell's centre is the mean energy of the middle 80% of its filled states, over all its element's atoms, and its marks are the means around their 10% and 90% points. Its count includes its share of the bonds, so a formally empty shell has one too.", "Energies are from the Fermi level, and states are counted down to −17 eV. A shell may have gaps between its marks, so its centre is a mean and needn't be a level. Weight in a distant band can pull a mark far out, and the centre too.", "Densities of states are of both spins, and are converged to about 5%, except beside narrow peaks and in dips. Those at the Fermi level are averaged over about 0.1 eV, so beside a steep edge they take in its tail.", "The rest of the states lies in shells that aren't named, such as most elements' outer s, or in no orbital, as between the atoms. Most metals' empty p shells aren't projected on, so their neighbours' counts and shares take in part of that weight.", "The empty d shells of Ba and Ca are projected on for the shares, and not for the counts.", "The d shells of Ba and Ca are wide enough to take in part of the neighbours' states, so their weight at the Fermi level can be too high.", "These states are calculated without spin–orbit coupling, which would split Ba 5p and Sn 5p."], "structure": {"cell": {"a": 5.262, "b": 13.88, "c": 7.507}, "sites": [["Ba", "4c", 0, 0.0578, 0.25], ["Ca", "4c", 0, 0.7827, 0.25], ["Sn", "8f", 0, 0.3939, 0.0558]], "relaxed_in": "r²SCAN", "starting_structure": "a calculated one from the Alexandria database"}, "values": {"filled_shells": {"Ba 5p": {"electrons_per_atom": 6.0, "centre_eV": -14.01, "lower_mark_eV": -14.2, "upper_mark_eV": -13.7}, "Sn 5s": {"electrons_per_atom": 1.6, "centre_eV": -7.17, "lower_mark_eV": -8.8, "upper_mark_eV": -4.3}, "Sn 5p": {"electrons_per_atom": 3.6, "centre_eV": -1.91, "lower_mark_eV": -5.0, "upper_mark_eV": -0.7}}, "states_at_the_fermi_level_per_eV_per_atom": 0.32, "mean_states_per_eV_per_atom_in_ranges_from_the_fermi_level": {"−1.5 to 0 eV": 0.53, "−0.3 to 0 eV": 0.33, "0 to 0.3 eV": 0.36, "0 to 1.5 eV": 0.52}, "shares_at_the_fermi_level_percent": {"Sn 5p": 38, "Ba 5d": 29, "Ca 3d": 23, "Sn 5s": 3, "the rest": 7}, "states_at_the_fermi_level_per_eV_per_atom_of_its_element": {"Ba 5d": 0.36, "Ca 3d": 0.3, "Sn 5s": 0.018, "Sn 5p": 0.24}}, "ground_state": {"method": "r²SCAN", "program": "our DFT code", "energy_above_hull_meV_per_atom": 35, "magnetic_order": "none"}, "notes_on_the_results": {"notes": ["Within 1.5 eV of the Fermi level the density of states, per eV and atom and averaged over about 0.1 eV, is highest (1.16) at the lower end of that range. Within 1.5 eV of the Fermi level it is lowest (0.28) at +0.05 eV."]}, "run_times": {"this_property": ["Our DFT code, r²SCAN single point with density of states, 2 runs (8 atoms, 245 k-points, 1,764-point k-mesh for the density of states): 31 s each on 16 vCPUs (AMD EPYC).", "Of these, the runs added for the analysis of the shells (methods run: r²SCAN) used 8.3 vCPU-minutes.", "Of these, the runs added for the analysis of the Fermi level (methods run: r²SCAN) used 8.3 vCPU-minutes.", "A calculation may also rest on runs that weren't added for it."]}}